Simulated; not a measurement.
{"series": "Ions by the loss of I from GaFₙI, in the gas", "what_changes": "the number of F ligands, n", "about": "These values are gathered from the members' own records, and the series may have further members that aren't given here. A pair of members is compared in the methods that have both. The methods disagree on it if two put it in opposite orders, each by more than any stated margin, and it's otherwise too close to tell if one is within that margin. Signs are counted likewise. A percentage is null where the mean size is within the margin. Agreement between methods doesn't show that they're right.", "quantities": [{"quantity": "the threshold at 0 K of dissociative attachment, with the electron on what is lost, in eV", "methods_and_checks": ["A threshold is the least energy that an electron has to bring for the parts at rest, with no barrier or resonance calculated, and a negative one means that the step gives out energy. Single points in PySCF, in a triple-zeta basis with diffuse functions (quadruple zeta for CCSD(T)), on ωB97X-D3(BJ) structures, with a shared spin–orbit shift and, unless the value is vertical, zero-point energy. A member may never have been made. Each ion has the lowest form that any start reached. Other isomers weren't searched for, and may lie lower. Thresholds of attachment aren't checked against measurements."], "members": [{"member": "e⁻ + GaI → Ga + I⁻", "ωB97M-V": 0.42, "PBE0-D3(BJ)": 0.52, "r²SCAN-D4": 0.51, "B2GP-PLYP-D3(BJ)": 0.6, "CCSD(T)": 0.43}, {"member": "e⁻ + GaFI → GaF + I⁻", "ωB97M-V": -2.32, "PBE0-D3(BJ)": -2.08, "r²SCAN-D4": -2.02, "B2GP-PLYP-D3(BJ)": -2.11, "CCSD(T)": -2.29}, {"member": "e⁻ + GaF2I → GaF2 + I⁻", "ωB97M-V": -0.1, "PBE0-D3(BJ)": -0.05, "r²SCAN-D4": -0.1, "B2GP-PLYP-D3(BJ)": 0.05, "CCSD(T)": 0.01}], "agreement": {"margin": 0.05, "all methods": {"on_each_member's_sign": {"agree": 2, "disagree": 0, "too_close_to_tell": 1}, "on_each_pair's_order": {"agree": 3, "disagree": 0}}, "PBE0-D3(BJ) against ωB97M-V": {"on_each_member's_sign": {"agree": 2, "disagree": 0, "too_close_to_tell": 1}, "on_each_pair's_order": {"agree": 3, "disagree": 0}, "mean_difference": 0.13, "mean_absolute_difference_as_percent_of_the_mean_size": 13.7, "mean_absolute_difference_in_changes_between_members_as_percent_of_their_mean_size": 6.9}, "r²SCAN-D4 against ωB97M-V": {"on_each_member's_sign": {"agree": 3, "disagree": 0}, "on_each_pair's_order": {"agree": 3, "disagree": 0}, "mean_difference": 0.13, "mean_absolute_difference_as_percent_of_the_mean_size": 13.7, "mean_absolute_difference_in_changes_between_members_as_percent_of_their_mean_size": 10.9}, "B2GP-PLYP-D3(BJ) against ωB97M-V": {"on_each_member's_sign": {"agree": 2, "disagree": 0, "too_close_to_tell": 1}, "on_each_pair's_order": {"agree": 3, "disagree": 0}, "mean_difference": 0.18, "mean_absolute_difference_as_percent_of_the_mean_size": 19.0, "mean_absolute_difference_in_changes_between_members_as_percent_of_their_mean_size": 2.2}, "CCSD(T) against ωB97M-V": {"on_each_member's_sign": {"agree": 2, "disagree": 0, "too_close_to_tell": 1}, "on_each_pair's_order": {"agree": 3, "disagree": 0}, "mean_difference": 0.05, "mean_absolute_difference_as_percent_of_the_mean_size": 5.3, "mean_absolute_difference_in_changes_between_members_as_percent_of_their_mean_size": 3.6}}}, {"quantity": "the threshold at 0 K of dissociative ionisation, in eV", "methods_and_checks": ["A threshold is the least energy that an electron has to bring for the parts at rest, with no barrier or resonance calculated, and a negative one means that the step gives out energy. Single points in PySCF, in a triple-zeta basis with diffuse functions (quadruple zeta for CCSD(T)), on ωB97X-D3(BJ) structures, with a shared spin–orbit shift and, unless the value is vertical, zero-point energy. A member may never have been made. Each ion has the lowest form that any start reached. Other isomers weren't searched for, and may lie lower. The check that follows covers only the members that are marked as within it. On 16 measured thresholds of dissociative ionisation (of halomethanes, three hydrides and three carbonyls), ωB97M-V is off by a mean of 0.25 eV (2.1%), which passes the limit of 3% that was set beforehand, as do its trends."], "members": [{"member": "e⁻ + GaI → Ga⁺ + I + 2 e⁻", "ωB97M-V": 9.26, "PBE0-D3(BJ)": 9.53, "r²SCAN-D4": 9.68, "B2GP-PLYP-D3(BJ)": 9.46, "CCSD(T)": 9.35}, {"member": "e⁻ + GaFI → GaF⁺ + I + 2 e⁻", "ωB97M-V": 11.23, "PBE0-D3(BJ)": 11.38, "r²SCAN-D4": 11.47, "B2GP-PLYP-D3(BJ)": 11.32, "CCSD(T)": 11.27}, {"member": "e⁻ + GaF2I → GaF2⁺ + I + 2 e⁻", "ωB97M-V": 12.09, "PBE0-D3(BJ)": 12.22, "r²SCAN-D4": 12.29, "B2GP-PLYP-D3(BJ)": 12.2, "CCSD(T)": 12.18}], "agreement": {"margin": 0.05, "all methods": {"on_each_member's_sign": {"agree": 3, "disagree": 0}, "on_each_pair's_order": {"agree": 3, "disagree": 0}}, "PBE0-D3(BJ) against ωB97M-V": {"on_each_member's_sign": {"agree": 3, "disagree": 0}, "on_each_pair's_order": {"agree": 3, "disagree": 0}, "mean_difference": 0.183, "mean_absolute_difference_as_percent_of_the_mean_size": 1.7, "mean_absolute_difference_in_changes_between_members_as_percent_of_their_mean_size": 4.9}, "r²SCAN-D4 against ωB97M-V": {"on_each_member's_sign": {"agree": 3, "disagree": 0}, "on_each_pair's_order": {"agree": 3, "disagree": 0}, "mean_difference": 0.287, "mean_absolute_difference_as_percent_of_the_mean_size": 2.6, "mean_absolute_difference_in_changes_between_members_as_percent_of_their_mean_size": 7.8}, "B2GP-PLYP-D3(BJ) against ωB97M-V": {"on_each_member's_sign": {"agree": 3, "disagree": 0}, "on_each_pair's_order": {"agree": 3, "disagree": 0}, "mean_difference": 0.133, "mean_absolute_difference_as_percent_of_the_mean_size": 1.2, "mean_absolute_difference_in_changes_between_members_as_percent_of_their_mean_size": 3.9}, "CCSD(T) against ωB97M-V": {"on_each_member's_sign": {"agree": 3, "disagree": 0}, "on_each_pair's_order": {"agree": 3, "disagree": 0}, "mean_difference": 0.0733, "mean_absolute_difference_as_percent_of_the_mean_size": 0.7, "mean_absolute_difference_in_changes_between_members_as_percent_of_their_mean_size": 1.8}}}, {"quantity": "the threshold at 0 K of dissociative attachment, with the electron on what remains, in eV", "methods_and_checks": ["A threshold is the least energy that an electron has to bring for the parts at rest, with no barrier or resonance calculated, and a negative one means that the step gives out energy. Single points in PySCF, in a triple-zeta basis with diffuse functions (quadruple zeta for CCSD(T)), on ωB97X-D3(BJ) structures, with a shared spin–orbit shift and, unless the value is vertical, zero-point energy. A member may never have been made. Each ion has the lowest form that any start reached. Other isomers weren't searched for, and may lie lower. Thresholds of attachment aren't checked against measurements."], "members": [{"member": "e⁻ + GaI → Ga⁻ + I", "note": "One determinant may give only part of the spin–orbit lowering of the free Ga⁻, so thresholds that produce it may be too high.", "ωB97M-V": 3.17, "PBE0-D3(BJ)": 3.16, "r²SCAN-D4": 3.09, "B2GP-PLYP-D3(BJ)": 3.34, "CCSD(T)": 3.12}, {"member": "e⁻ + GaF2I → GaF2⁻ + I", "ωB97M-V": -0.1, "PBE0-D3(BJ)": 0.13, "r²SCAN-D4": 0.14, "B2GP-PLYP-D3(BJ)": 0.13, "CCSD(T)": 0.05}], "agreement": {"margin": 0.05, "all methods": {"on_each_member's_sign": {"agree": 1, "disagree": 1}, "on_each_pair's_order": {"agree": 1, "disagree": 0}}, "PBE0-D3(BJ) against ωB97M-V": {"on_each_member's_sign": {"agree": 1, "disagree": 1}, "on_each_pair's_order": {"agree": 1, "disagree": 0}, "mean_difference": 0.11, "mean_absolute_difference_as_percent_of_the_mean_size": 7.3, "mean_absolute_difference_in_changes_between_members_as_percent_of_their_mean_size": 7.3}, "r²SCAN-D4 against ωB97M-V": {"on_each_member's_sign": {"agree": 1, "disagree": 1}, "on_each_pair's_order": {"agree": 1, "disagree": 0}, "mean_difference": 0.08, "mean_absolute_difference_as_percent_of_the_mean_size": 9.8, "mean_absolute_difference_in_changes_between_members_as_percent_of_their_mean_size": 9.8}, "B2GP-PLYP-D3(BJ) against ωB97M-V": {"on_each_member's_sign": {"agree": 1, "disagree": 1}, "on_each_pair's_order": {"agree": 1, "disagree": 0}, "mean_difference": 0.2, "mean_absolute_difference_as_percent_of_the_mean_size": 12.2, "mean_absolute_difference_in_changes_between_members_as_percent_of_their_mean_size": 1.8}, "CCSD(T) against ωB97M-V": {"on_each_member's_sign": {"agree": 1, "disagree": 0, "too_close_to_tell": 1}, "on_each_pair's_order": {"agree": 1, "disagree": 0}, "mean_difference": 0.05, "mean_absolute_difference_as_percent_of_the_mean_size": 6.1, "mean_absolute_difference_in_changes_between_members_as_percent_of_their_mean_size": 6.1}}}]}